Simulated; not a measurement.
{"formula": "ScTi3S6", "space_group": "P-1", "property": "relaxed structure and formation energy", "method": {"name": "r²SCAN", "program": "dft", "known_error": "On compounds other than oxides and halides in our tests, it missed measured formation enthalpies by 0.06 eV per atom and volumes by 1.6% on average. Its competing phases and elements may have used any of our builds. Put on one zero, their energies agreed within 0.13 meV per atom in nine of ten, but about one magnetic run in fifty ended in another state."}, "notes": ["A learned potential took the relaxation's first steps, and DFT finished it. No distortion of lower symmetry was looked for, except any that an order of spins or orbitals brings, so the crystal may be unstable against one.", "The hull is built from a list of measured and predicted phases of these elements, in the same method. Most of those were relaxed by a learned potential and then loosely by DFT, which in a few left the potential's cell as it was.", "In our tests the cohesive energies of 22 transition metals missed by 0.4 eV per atom on average, and a compound carries its elements' errors in proportion.", "A label such as Ti1 counts that element's sites, in the structure's order.", "The formation energy is relative to hcp Sc (ferromagnetic in r²SCAN, unlike the real metal; the moments lower that metal by about 40 meV per Sc atom), ω-Ti (lower in r²SCAN than its usual form) and orthorhombic S₈."], "caution": "Some of these results are doubtful; see the notes after them.", "structure": {"cell": {"a": 5.995, "b": 6.013, "c": 7.017, "alpha": 65.45, "beta": 65.17, "gamma": 60.19}, "sites": [["Sc", "1a", 0, 0, 0], ["Ti", "1h", 0.5, 0.5, 0.5], ["Ti", "2i", 0.1605, 0.1911, 0.4892], ["S", "2i", 0.0909, 0.4174, 0.742], ["S", "2i", 0.2401, 0.9074, 0.2702], ["S", "2i", 0.4183, 0.762, 0.732]], "relaxed_in": "r²SCAN", "before_relaxation": {"source": "a calculated one from the Open Quantum Materials Database", "space_group": "R-3", "cell": {"a": 5.917, "c": 18.555}, "sites": [["Sc", "3a", 0, 0, 0], ["Ti", "3b", 0, 0, 0.5], ["Ti", "6c", 0, 0, 0.1677], ["S", "18f", 0.0009, 0.3363, 0.0874]]}}, "values": {"formation_energy_eV_per_atom": -1.751, "energy_above_hull_meV_per_atom": 29, "cohesive_energy_eV_per_atom": 5.33, "band_gap_eV": 0.0, "states_at_fermi_level_per_eV_per_atom": 0.19, "unenhanced_sommerfeld_coefficient_mJ_per_K2_per_mol_of_atoms": 0.44, "density_g_per_cm3": 3.29, "volume_Å3_per_atom": 19.22, "magnetic_order": "antiferromagnetic", "kind_of_order_is_decided_in_this_method": true, "net_moment_μB_per_formula_unit": 0.0, "dimensions_of_bonding": 3, "is_polar": false, "nearest_neighbours_Å": {"Ti–S": 2.41, "Sc–S": 2.57}, "neighbours": {"Sc": "6 S at 2.57 Å and 2 Ti at 3.14 Å [ScS₆ octahedron, angles 84 to 96°]", "Ti1": "6 S (4 at 2.46 and 2 at 2.48 Å) [TiS₆ octahedron]", "Ti2": "6 S at 2.41 to 2.56 Å, 1 Sc at 3.14 Å and 1 Ti at 3.26 Å [TiS₆ octahedron, angles 86 to 96°]", "S1": "3 Ti (1 at 2.41, 1 at 2.45 and 1 at 2.48 Å) and 1 Sc at 2.57 Å", "S2": "3 Ti (1 at 2.46, 1 at 2.48 and 1 at 2.50 Å) and 1 Sc at 2.57 Å", "S3": "3 Ti (1 at 2.43, 1 at 2.46 and 1 at 2.56 Å) and 1 Sc at 2.57 Å"}, "lowest_mixture_of_other_formulas": [{"formula": "Ti2S3", "space_group": "Cc", "share_of_atoms": 0.75, "formation_energy_eV_per_atom": -1.641, "structure_is_by_analogy": true}, {"formula": "Sc2S3", "space_group": "Fddd", "share_of_atoms": 0.25, "formation_energy_eV_per_atom": -2.197, "structure_is_from": "the Materials Project"}], "energy_above_that_mixture_meV_per_atom": 29}, "notes_on_the_results": {"notes": ["The states at the Fermi level are averaged over about 0.1 eV. Its bands overlap so little that this average may be what gives it most of them, so they and the Sommerfeld coefficient are only rough.", "The crystal's relaxation began in space group R-3 with 10 atoms in the primitive cell, and didn't keep that symmetry.", "Through its 6 S, Sc shares faces with 2 Ti, and corners with 12 Ti. Through its 6 S, Ti1 shares edges with 6 Ti, and corners with 6 Sc. Through its 6 S, Ti2 shares a face with 1 Sc, edges with 6 Ti, and corners with 3 Sc.", "No other structure of this formula was found to lie lower.", "DFT often gives a metal weak moments that the real one lacks, so this one's may not be real.", "Against the structure on which the magnetic orders were first compared, the lowest one's relaxation shifts atoms by up to 0.11 Å.", "It has no gap, as the valence and conduction bands overlap, by at least 0.12 eV.", "Its bands, in r²SCAN, touch or overlap only slightly, and that functional can close a real gap."]}, "run_times": {"relaxation_and_ground_state": ["The learned potential PET-MAD, first guess at the structure, which DFT may not use (10 atoms): 18 s on 4 vCPUs (AMD EPYC).", "r²SCAN single point, 6 runs (10 atoms): from 7 s (196 k-points, light settings) to 25 s (196 k-points, spin-polarised, light settings) on 4 vCPUs (AMD EPYC), summing to 93 s.", "r²SCAN single point, 12 runs (spin-polarised): from 9 s (20 atoms, 98 k-points, light settings) to 89 s (20 atoms, 392 k-points) on 16 vCPUs (AMD EPYC), summing to 5.0 min.", "r²SCAN relaxation, 2 runs (spin-polarised): 10 s (10 atoms, 200 k-points, 4 steps) and 85 s (20 atoms, 120 k-points, 8 steps) on 16 vCPUs (AMD EPYC).", "r²SCAN single point with band energies, 2 runs (20 atoms, 392 k-points, spin-polarised): 99 s (bands at 44 k-points) and 2.4 min (bands at 364 k-points) on 16 vCPUs (AMD EPYC).", "Together these used 2.9 vCPU-hours."]}}